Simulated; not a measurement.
{"formula": "Ba2P2Se6", "space_group": "P2_1/c", "property": "point defect", "of": {"defect": "Br on Se's site", "site": ["Se", "4e", 0.3257, 0.5175, 0.2571]}, "method": {"name": "r²SCAN+rVV10 supercell at one k-point, searched from several starting structures in PBEsol, corrected for its size, and set against HSE06's band edges", "program": "VASP 6.6.1, with our DFT code for the band edges and the permittivity, and pydefect 0.10.1 for the correction", "known_error": "Twenty donors' levels were 0.15 eV from measured ones on average, but the seven deeper than 0.1 eV were 0.4 off and the worst 1.4, and localised holes were up to 0.8 eV too deep; formation energies were 0.5 eV off for Schottky and Frenkel pairs, nearly all in halides, and a like calculation of neutral oxygen vacancies was 0.8 eV off."}, "notes": ["The remaining notes are on the crystal's structure and ground state.", "The gap in r²SCAN+rVV10 is typically 20 to 30% too narrow, by our tests."], "caution": "Some of these results are doubtful; see the notes after them.", "structure": {"cell": {"a": 7.045, "b": 7.857, "c": 12.437, "beta": 123.68}, "sites": [["Ba", "4e", 0.2099, 0.0921, 0.2499], ["P", "4e", 0.1049, 0.6117, 0.0598], ["Se", "4e", 0.1455, 0.2022, 0.9633], ["Se", "4e", 0.2839, 0.7063, 0.9734], ["Se", "4e", 0.3257, 0.5175, 0.2571]], "relaxed_in": "r²SCAN+rVV10", "starting_structure": "a measured one from the Crystallography Open Database"}, "values": {"host_band_gap_eV": 3.13, "stable_charges": [1, 0, -1], "transition_levels": [{"charges": "+1/0", "above_valence_band_eV": 1.41, "below_conduction_band_eV": 1.72}, {"charges": "0/-1", "above_valence_band_eV": 1.59, "below_conduction_band_eV": 1.54, "kind": "hole localised at the defect"}], "formation_energy_with_fermi_level_at_valence_band_top_eV": {"+1": -0.12, "0": 1.29, "-1": 2.88}, "formation_energy_with_fermi_level_in_mid_gap_eV": 1.29, "growth_for_these_energies": {"favours_the_defect": "most", "chemical_potentials_from_elements_at_0_K_eV": {"Br": -1.08, "Se": -0.19}, "in_equilibrium_with": ["Br₂ gas at 1000 K and 1 bar", "elemental P", "solid BaBr₂ from the Materials Project"]}, "unpaired_electrons": {"+1": 0, "0": 1, "-1": 0}}, "ground_state": {"method": "r²SCAN+rVV10", "program": "our DFT code", "energy_above_hull_meV_per_atom": 0, "magnetic_order": "none"}, "notes_on_the_results": {"notes": ["Charges from +1 to −1 were calculated, in a supercell of 60 atoms whose images lie 10.6 Å apart. There, at one mean-value k-point, away from Γ, VASP relaxed twelve defect structures with PBEsol, and then, with r²SCAN+rVV10, the best at each charge that the defect held. A relaxation stops, often at its first step in the second functional, once it is predicted to gain under 4 meV more in the first or 8 meV in the second, and that gain is counted. One that runs out of steps may have up to 50 meV left. The size correction (after Kumagai and Oba) uses a static permittivity of 8.8 to 10.3 by axis. Of three sites it is on the one that is lowest at a charge of +1, by 0.00 and 0.04 eV in PBEsol. Its other charges were started only there, and on another site its levels may differ.", "Aligned by the mean electrostatic potential, HSE06's valence-band top lies 0.33 eV below r²SCAN+rVV10's, and its conduction-band bottom 0.26 eV above r²SCAN+rVV10's, whose gap is 2.54 eV with the supercell's settings. Unless it is said below, a deep level stays put while those edges move, so its depth changes by that edge's shift.", "At the level (0/−1) the hole is localised on and around one P (one with 1 P and 2 Se neighbours). Its energy is taken from the orbital that it empties, in the distorted cell with that orbital filled, since r²SCAN would spread it out, and moves with the valence-band top from r²SCAN to HSE06. In our tests holes that spread this far over their neighbours came out 0.2 to 0.3 eV too deep in a cell of the usual size.", "At a charge of +1, it has 1 P at 2.34 Å, where Se had 1 P at 2.18 Å. At a charge of −1, it has 1 P at 3.13 Å, 3 Ba at 3.20 to 3.46 Å and 4 Se at 3.23 to 3.45 Å, where Se had 1 P at 2.18 Å and 1 Ba at 3.37 Å, and lies 0.8 Å off the site. At a charge of 0 the defect has the localised hole. 30% of its orbital is on one P, with 24% on one Br and 24% in all on two Se nearby. The P's bond to P, of 2.24 Å, shortens by 0.01 Å, and its 2 bonds to Se, of 2.24 Å, shorten by 0.05 Å. The P moves 0.19 Å relative to those neighbours. Of the atoms that hold it, one Br and one Se close from 5.02 to 4.34 Å.", "The following capture's numbers are only for information, and aren't settled, since the carrier is loosely trapped, and in GaN such a one's emission came out 0.8 eV too low. At a charge of 0 the defect can capture an electron from the conduction-band bottom, which frees 1.54 eV. The atoms then move, by 8.3 amu^½ Å in mass-weighted distance, and give 0.69 eV to phonons, so the emission peaks at 0.85 eV. Of that relaxation, 0.11 eV is the correction for the cell's size, mostly for the ions' polarisation beyond it. The motion and its forces are only those within the cell. By the forces that set off that motion, the phonons' mean energy is 19 meV, and so the Huang–Rhys factor is 36. That makes the band 0.27 eV wide at half its height in the cold, and 0.45 eV at 300 K. The two states' parabolas cross 0.26 eV up, which is the classical barrier to capture without light. Any error in HSE06's gap passes into these energies.", "Br₂ is taken as no richer than at 1000 K and 1 bar, and all else is at 0 K. With the Fermi level less than 0.12 eV above the valence-band top, or less than 0.25 eV below the conduction-band bottom, its energy is below zero, so it would form until it had pushed the Fermi level back.", "The charge 0 is stable by only 0.09 eV, which is within this method's error, so it may not be stable at all. Only the nearest neighbours are listed, so longer bonds may be left out. HSE06 often makes so wide a gap too narrow, by a few tenths of an eV or, in the widest, by over 2 eV, so levels may lie further from one edge or both than is given, and one just inside the true gap may be missed. The edges' error also passes into the formation energies of charged states, and of those with a shallow or localised carrier.", "The remaining notes are on the crystal's structure and ground state.", "Learned potentials relaxed some other structures of this formula and put them higher, and DFT didn't calculate them, so one may still be lower."]}, "run_times": {"this_property": ["Our DFT code, r²SCAN single point, 2 runs (20 atoms): 11 s (24 k-points) and 58 s (72 k-points) on 4 vCPUs (Intel Xeon).", "Our DFT code, r²SCAN single point with band energies, 2 runs (20 atoms, 24 k-points): 19 s (bands at 65 k-points) and 27 s (bands at 55 k-points) on 16 vCPUs (AMD EPYC).", "Our DFT code, r²SCAN single point with band energies, 2 runs (20 atoms): 26 s (24 k-points, bands at 15 k-points) and 27 s (36 k-points, bands at 4 k-points) on 4 vCPUs.", "Our DFT code, HSE06 single point with band energies (20 atoms, 24 k-points, bands at 3 k-points): 3.5 min on 32 vCPUs (AMD EPYC).", "Our DFT code, r²SCAN DFPT Γ-point phonons, permittivity and Born charges with their ground state (20 atoms, 36 k-points, further k-points of its own for the field's response): 2.4 min on 16 vCPUs (AMD EPYC).", "pydefect, finite-size charge corrections, 38 runs: 2 to 3 s each on 4 vCPUs (AMD EPYC), summing to 91 s.", "Its runs, timed or not, include those on the perfect crystal, and any on an element, but not those behind its hull of competing phases."]}}